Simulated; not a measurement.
{"formula": "InGeF3", "space_group": "P2_1/m", "property": "spin–orbit splittings at the band edges", "method": {"name": "r²SCAN with spin–orbit coupling", "program": "dft", "known_error": "In our tests on 11 semiconductors with no atom heavier than tellurium, r²SCAN's split-off energies were typically 5% under the measured ones (in Carrier and Wei, arXiv:cond-mat/0403409), while its gaps are usually too narrow, and its spin splittings have had only one test against measurement (Sakano et al., arXiv:1205.3005)."}, "notes": ["The bands, and so the gap, were made self-consistent with spin–orbit coupling, with no atom moved.", "The crystal has an inversion, which with time reversal keeps every level twofold, so no band's spins are split.", "Coordinates of k are in the reciprocal axes of the conventional cell.", "The remaining notes are on the crystal's structure and ground state.", "The gap of a halide in r²SCAN+rVV10 is typically 25 to 35% too narrow, by our tests."], "caution": "The crystal's structure or ground state is in some doubt; see the notes after the results.", "structure": {"cell": {"a": 4.661, "b": 5.807, "c": 7.015, "beta": 107.32}, "sites": [["In", "2e", 0.1203, 0.25, 0.3048], ["Ge", "2e", 0.4603, 0.25, 0.8346], ["F", "2e", 0.8069, 0.25, 0.7633], ["F", "4f", 0.2984, 0.0286, 0.6392]], "relaxed_in": "r²SCAN+rVV10", "starting_structure": "a calculated one from the Alexandria database"}, "values": {"r²SCAN_gap_without_the_coupling_eV": 2.97, "r²SCAN_gap_with_the_coupling_eV": 2.97, "valence_top_at": "near k = (0, 0.46, 0)", "conduction_bottom_at": "Γ", "valence_spin_splitting_meV": 0, "valence_spin_splitting_coefficient_α_eV_Å": 0, "conduction_spin_splitting_meV": 0, "conduction_spin_splitting_coefficient_α_eV_Å": 0}, "ground_state": {"method": "r²SCAN+rVV10", "program": "dft", "energy_above_hull_meV_per_atom": 207, "magnetic_order": "none"}, "notes_on_the_results": {"notes": ["Without the coupling, neither edge is a threefold level that lies clear of the other bands, so no split-off energy is given.", "The remaining notes are on the crystal's structure and ground state.", "The crystal's relaxation moved far from the starting structure."]}, "run_times": {"this_property": ["r²SCAN single point, 2 runs (10 atoms): 8 s (48 k-points) and 16 s (216 k-points) on 4 vCPUs (AMD EPYC).", "r²SCAN single point with band energies (10 atoms, 48 k-points, bands at 120 k-points): 8 s on 16 vCPUs (AMD EPYC).", "r²SCAN single point with band energies, 3 runs (10 atoms, 48 k-points): from 8 s (bands at 5 k-points) to 10 s (bands at 25 k-points) on 4 vCPUs (AMD EPYC), summing to 27 s.", "r²SCAN+SOC single point with band energies (10 atoms, 48 k-points, with a search for the band edges over many further k-points): 12 s on 16 vCPUs (AMD EPYC).", "Together these used 8.7 vCPU-minutes."]}}